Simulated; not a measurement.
{"formula": "ZrCuAuAl", "space_group": "P6_3mc", "property": "Mössbauer parameters", "of": {"nucleus": "197Au"}, "method": {"name": "r²SCAN", "program": "dft", "known_error": "Those of linear gold(I) were 11 to 38% too small, and those of square-planar gold(III) up to 1.9 mm/s off, most of all where the measured one is near zero."}, "notes": ["Spin–orbit coupling is left out, which can move the gradients at and beside Au. In our tests it moved some heavy elements' by next to nothing, and Bi's in Bi₂Se₃ by over half.", "The line was fitted to shifts from −1.47 to +2.45 mm/s, so one outside that range may be further off."], "structure": {"cell": {"a": 4.319, "c": 8.372}, "sites": [["Zr", "2b", "1/3", "2/3", 0], ["Cu", "2b", "1/3", "2/3", 0.3379], ["Au", "2b", "1/3", "2/3", 0.661], ["Al", "2a", 0, 0, 0.2668]], "relaxed_in": "r²SCAN", "starting_structure": "a calculated one from the Open Quantum Materials Database"}, "values": {"sites": {"Au": {"isomer_shift_mm_per_s": null, "quadrupole_splitting_mm_per_s": -0.08, "Vzz_1e21_V_per_m2": -0.72, "asymmetry": 0, "Vzz_axis": "along c (along its bonds to Cu and Zr)"}}}, "ground_state": {"method": "r²SCAN", "program": "dft", "energy_above_hull_meV_per_atom": 23, "magnetic_order": "none"}, "notes_on_the_results": {"notes": ["The parameters are for atoms at rest. Velocities are for the γ ray of 77.3 keV. The splitting has the sign of eQVzz, for the ground level's tabulated quadrupole moment Q of +547 mb (Stone, IAEA, INDC(NDS)-0833, 2021).", "At Au the isomer shift comes out as +4.95 mm/s.", "By Löwdin's projections in the DFT code, Au's d orbitals hold 9.51 electrons, and dxy + dx²−y² − (dxz + dyz)/2 − dz² is +0.01, with z along the axis of Vzz. These counts move charge from anions to cations, so they compare only between sites with like neighbours, and to about 0.03 electron. A positive imbalance makes Vzz more positive, but uneven p orbitals, which aren't counted, often outweigh it.", "The isomer shift is against a source in Pt, from the density at the nucleus by a straight line that is fitted to the measured shifts of 12 sites. It misses those by nearly a fifth of their range, so the shift isn't given as a value."]}, "run_times": {"this_property": ["r²SCAN single point with electric field gradients (8 atoms, 3,610 k-points): 2.1 min on 4 vCPUs (Intel Xeon).", "r²SCAN single point with electric field gradients on a coarser k-mesh as a check (8 atoms, 1,800 k-points): 2.0 min on 4 vCPUs (Intel Xeon).", "r²SCAN single point (8 atoms, 864 k-points): 34 s on 4 vCPUs (Intel Xeon).", "Together these used 19 vCPU-minutes."]}}